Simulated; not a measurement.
{"formula": "Cs4HoY3Se8", "space_group": "R-3m", "property": "band gap", "method": {"name": "HSE06, without phonons or spin–orbit coupling", "program": "our DFT code", "known_error": "In our tests on six semiconductors with 4f electrons in the core, HSE06's gap was narrower than the measured one, mostly an edge of absorption, by 0.35 eV on average and by up to 0.6."}, "notes": ["Whether the gap is direct is left open, since the calculated cell is nearly 4 copies of a smaller one, whose bands it folds together.", "Real 4f levels can lie within the gap, and absorb light below it.", "The remaining notes are on the crystal's structure and ground state.", "Ho is calculated as trivalent, with its 4f electrons held in the core, so their moment and levels are left out. Its PAW file is pslibrary's, regenerated with an added f projector that was set by agreement with VASP."], "structure": {"cell": {"a": 8.412, "c": 24.939}, "sites": [["Cs", "3a", 0, 0, 0], ["Cs", "9e", 0.5, 0, 0], ["Ho", "3b", 0, 0, 0.5], ["Y", "9d", 0.5, 0, 0.5], ["Se", "6c", 0, 0, 0.229], ["Se", "18h", 0.1658, 0.8342, 0.5622]], "relaxed_in": "r²SCAN+rVV10", "starting_structure": "a calculated one from the Alexandria database"}, "values": {"band_gap_eV": 2.61, "gap_type": null, "least_direct_gap_eV": null}, "ground_state": {"method": "r²SCAN+rVV10", "program": "our DFT code", "energy_above_hull_meV_per_atom": 1, "band_gap_eV": 2.12, "magnetic_order_without_4f_moments": "none"}, "run_times": {"this_property": ["Our DFT code, HSE06 single point with band energies (16 atoms, 25 k-points, bands at 2 k-points): 4.3 min on 16 vCPUs (Intel Xeon)."]}}